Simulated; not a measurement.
{"film": "amorphous In–Ga oxide (In:Ga = 3:1)", "defect": "one F in place of an O", "series": "F atoms in place of O in amorphous In–Ga oxide (In:Ga = 3:1), from site to site", "method": "Plane-wave PAW DFT in our DFT code, at the one k-point (¼, ¼, ¼) and at the film's own fixed lattice. r²SCAN found the structures, with the middle of a smooth cutoff at 330 eV in the searches and then at 540 eV. HSE06, DD-PBE0 and HISS are single points at those structures, at 510 eV. DD-PBE0 has 1/ε∞ = 0.255 of exact exchange, by the film's calculated ε∞, and HISS is a double range-separated hybrid. An even number of electrons was relaxed without spin, and then tested for a lower magnetic state in r²SCAN, but not in the hybrids. \"HSE06, relaxed\" is no single point, but has each structure converged again in HSE06. At each charge DFT relaxed starting structures about the site. Where a first round of those gave a form of the wanted sort, with an even number of electrons, a learned potential proposed more. The lowest form of that sort was taken, which needn't be the lowest in the cell. Where hops were searched, it then settled, step by step, into any lower minimum that it reaches with its charge kept, either over less than 0.2 eV or, if that minimum is no hop away, by a way no higher than its lowest hop. The film wasn't annealed about it. At +1 it's the ion F⁻ at the chosen O's site, or within 2.5 Å of it. At −1, r²SCAN searched for a form that traps two further electrons on metals, of which one lies within 4.2 Å of that site or of the ion. Where there is none, or the level (+1/−1) lies over the conduction edge, it's a shallow donor as far as this search shows, and any such trap is at most metastable. Its starts had the ion at or beside its site, so that form and level are for an ion that has had no time to diffuse away. Parting into a neutral vacancy and a distant ion is often lower, and is estimated apart, where both were calculated. That adds the vacancy's formation energy to that of the added ion that is its cell's lowest in r²SCAN, with no interaction or barrier. Charge 0 wasn't searched, since all three traps of one electron that we tested gave it to the band in a larger cell. A formation energy has the Fermi level at the same method's conduction edge, counts F from ½F₂ and O from ½O₂ at rest, and has Kumagai and Oba's correction for a charge's images. A level (q/q′) is the Fermi level at which those charges' lowest forms tie. Unless they say otherwise, levels are counted from the same method's conduction edge in the perfect cell, with its atoms at rest, so a positive one is in the band. The valence edge is that cell's highest filled level, and a level under it means that the holes would rather be in the band. Two charges' forms may lie at different places, and what is calculated from both then includes the energy of that move. The edges are from a 2×2×2 mesh through Γ. Electrons that spread over more than a quarter of the atoms are the band's, and give no value. Atoms' charges and spins, lengths and harmonic wavenumbers are r²SCAN's, the last with all but the defect's own atoms held. A free energy adds the ideal gases, those atoms' modes and an O₂'s spin states, less the chosen O's three modes for each O of the film that those atoms include or replace, and no other change in the film's vibrations or edges. To see whether the glass itself had relaxed, each of r²SCAN's forms was undone and relaxed, which can miss a gain. A form one hop away wasn't, and may include one. It's the end of a hop that was recorded, and others may end lower. In, Ga and Zn count as bonded to O, F or N within 2.65, 2.35 and 2.5 Å, and to Cl within 0.35 more. Two anions are bonded within 2.1 Å, or 2.3 with Cl. A metal's count of O leaves out an added O₂. Its bond to O is broken or made if it passes that length by 0.15 Å on both sides. Coordinates are in Å from the middle of the defect's anions, or from the O that has most of a lone hole, as are a form's distances to the chosen site and to other forms. The film's change leaves out any atom that is added or taken out, with its bonds.", "film's_making": "The film is modelled by 8 cubic, periodic and stoichiometric cells of 180 atoms, with no surface and no hydrogen of their own. A learned potential cooled each from a melt, at 10 K/ps from 1,900 to 700 K, at no pressure. r²SCAN relaxed the cells to zero pressure, though a cube keeps a shear stress of about 1 GPa, and aged them: it put a vacancy (neutral, and +2) or a proton at each O, or a hydride beside each metal atom, relaxed, undid that and relaxed again, and kept any form that was over 0.04 eV lower with no O–O or metal–metal bond. A wider search can still find lower ones. A sputtered or ALD film isn't made so, and its structure may differ.", "known_errors": "At 30 sites of ten such defects in three compositions, r²SCAN's search was repeated with up to twice the starts and other random shakes. Of their 55 forms, 51 kept their energy within 0.05 eV. The other four differed by 0.3 to 0.5 eV (20 to 35% of r²SCAN's mean gap), two each way, so a search can miss a lower form. The two that fell were among the five traps beside F or Cl, so the level (+1/−1) may well be too high, there by 0.15 eV. In cells four times as large, relaxed again in r²SCAN at the lower cutoff and with no new search, 55 formation energies moved by 0.13 eV, and 39 levels by 0.12 (root mean squares; both about 9% of that gap). Those of charged added O, of two holes and of two trapped electrons moved by up to 0.5. At the same structures, 16 r²SCAN levels differed in VASP by 0.04 eV, and 47 formation energies by 0.08 (root mean squares; 3 and 6% of that gap). From each method's conduction edge, 27 two-electron levels of added O, and of N, F or Cl in an O's place, lay on average 0.60 eV higher in r²SCAN than in the RPA with G₀W₀'s edge, and 0.42 higher in HSE06 (20 and 14% of G₀W₀'s gap). DD-PBE0's and HISS's differed from the RPA's by 2 and 4% of it (root mean squares).", "lab_check": "No energy or level of this defect in an amorphous film was compared with a measurement, so those and their trends with composition are unchecked. In crystals, the enthalpies of making ZnF₂ and GaF₃ from their metals' oxides and F₂, with O₂ given off, were compared with measured ones, at 298 K and with r²SCAN's harmonic modes. HSE06's were 2.5% off (0.05 eV for each F; a root mean square), within our bar of 0.2 eV, r²SCAN's and DD-PBE0's 3%, and HISS's 6%. In crystalline In₂O₃ and ZnO, r²SCAN's search found no form that traps further electrons. That agrees with measured films of In₂O₃ and (Mg,Zn)O, in which F is a shallow donor, though most of their F gives no carrier. HSE06's gap of amorphous InGaZnO₄ is 21% under measured ones, and DD-PBE0's and HISS's are 8 to 9% over.", "cell": {"atoms": "In54 Ga18 O108", "side_Å": 13.21, "film's_density_g/cm³": 6.51}, "site": "cell 5, site 78 (In3Ga), an O that was chosen at random, apart from its cell's others", "that_O_in_the_perfect_film": {"its_metals_(and_how_many_O_each_has)": "Ga at 2.01 Å (6 O), In at 2.07 Å (6 O), In at 2.08 Å (5 O), In at 2.28 Å (5 O)", "Bader_charge_e": -1.28, "electron's_potential_energy_over_the_mean_at_O_eV": -0.27, "atoms_within_3.5_Å_of_it_xyz": "O 0.00 0.00 0.00; Ga 1.17 0.99 1.31; In 1.17 -0.69 -1.56; In -1.44 -1.49 0.11; In -1.60 1.62 -0.08; O 0.22 2.47 0.47; O 2.69 0.42 -0.09; O 0.24 -2.67 -0.65; O 0.04 0.41 2.76; O -2.64 0.08 0.94; O -1.54 1.49 -2.17; O 2.25 -0.51 2.34; O -2.50 -1.64 -1.64; O 1.93 1.05 -2.67; O -0.10 -1.50 -3.15"}, "cell's_gap_eV": {"r²SCAN": 1.24, "HSE06": 2.21, "DD-PBE0": 2.95, "HISS": 3.14, "HSE06, relaxed": 2.24}, "calculated_static_permittivity_in_the_correction": 15.0, "charges": [{"charge": "+1", "starting_structures": "25", "it_is": "a fluoride ion", "its_anions": [{"atom": "F", "its_metals_(and_how_many_O_each_has)": "In at 2.13 Å (5 O), In at 2.14 Å (4 O), Ga at 2.18 Å (5 O), In at 2.50 Å (4 O)", "Bader_charge_e": -0.8}], "from_the_chosen_site_Å": 0.08, "film's_change": {"furthest_move": "O by 0.29 Å"}, "atoms_within_3.5_Å_xyz": "F 0.00 0.00 0.00; In 1.26 -0.67 -1.57; In -1.48 -1.55 0.06; Ga 1.22 1.15 1.40; O 0.19 2.41 0.40; In -1.77 1.77 -0.08; O 0.30 -2.51 -0.61; O 2.60 0.48 -0.05; O -2.56 0.04 0.82; O 0.02 0.50 2.72; O -1.54 1.46 -2.13; O 2.26 -0.39 2.41; O -0.04 -1.42 -3.11; O -2.40 -1.79 -1.74; O 1.96 1.11 -2.63", "its_own_atoms'_wavenumbers_cm⁻¹": [420, 398, 159], "formation_energy_eV": {"r²SCAN": -1.13, "HSE06": -0.96, "DD-PBE0": -0.64, "HISS": -0.59, "HSE06, relaxed": -0.93}, "of_which_the_images'_correction_in_r²SCAN_eV": 0.09, "to_add_for_a_free_energy_eV": {"against": "1 bar of F₂ and 0.2 bar of O₂", "100 °C": -0.06, "250 °C": -0.09, "400 °C": -0.12}}, {"charge": "−1", "starting_structures": "33, of which 33 shared their charge with a band, or had no bond to hold it", "no_form": "r²SCAN found none here, and the hybrids weren't tried."}], "levels_from_the_conduction_edge_eV": "None was found: in r²SCAN no form kept further electrons at the defect, so there it's probably a shallow donor.", "formation_energy_of_this_site's_bare_vacancy,_before_any_settling_elsewhere,_by_charge_eV": {"+2": {"r²SCAN": 2.31, "HSE06": 2.41, "DD-PBE0": 3.08, "HISS": 3.53, "HSE06, relaxed": 2.48}, "0": {"r²SCAN": 3.12, "HSE06": 3.01, "DD-PBE0": 3.06, "HISS": 3.61, "HSE06, relaxed": 2.99}}, "energy_of_filling_it_from_½F₂,_with_electrons_at_the_conduction_edge_eV": {"from charge 0 to +1": {"r²SCAN": -4.26, "HSE06": -3.97, "DD-PBE0": -3.7, "HISS": -4.2, "HSE06, relaxed": -3.91}, "from charge +2 to +1": {"r²SCAN": -3.44, "HSE06": -3.37, "DD-PBE0": -3.72, "HISS": -4.12, "HSE06, relaxed": -3.4}}, "if_it_parts_into_that_vacancy_and_a_distant_ion": {"added_ions_compared_in_this_cell": 2, "formation_energy_of_the_lowest_at_−1_eV": {"r²SCAN": -2.83, "HSE06": -2.72, "DD-PBE0": -3.07, "HISS": -3.43, "HSE06, relaxed": -2.74}, "its_sum_with_the_neutral_vacancy's_eV": {"r²SCAN": 0.29, "HSE06": 0.29, "DD-PBE0": -0.01, "HISS": 0.18, "HSE06, relaxed": 0.24}, "level_(+1/−1)_with_that_sum,_from_the_conduction_edge_eV": {"r²SCAN": 0.71, "HSE06": 0.63, "DD-PBE0": 0.31, "HISS": 0.38, "HSE06, relaxed": 0.58}, "note": "The bare vacancy is shallow in r²SCAN, so the band may take its electrons."}, "note_on_the_runs": "A run of rough relaxations has up to four, with the time of all and the steps of the longest.", "run_times": ["rough r²SCAN relaxations of a search, in our DFT code, 18 runs (180 atoms): 91 to 3,827 s each on 4 vCPUs (AMD EPYC, Intel Xeon).", "relaxations with a learned potential, and not DFT (180 atoms): 8 s on one shared H100.", "r²SCAN relaxation and single point, in our DFT code (180 atoms): 786 s on 8 vCPUs (Intel Xeon).", "single points in HSE06, DD-PBE0, HISS, with the search for lower states, in our DFT code (180 atoms): 71 s on one H100.", "HSE06 relaxation and single point, in our DFT code (180 atoms): 24 s on one H100.", "r²SCAN force constants by finite differences, in our DFT code, 2 runs (180 atoms): 225 to 317 s each on 8 vCPUs (AMD EPYC).", "the molecule F₂ in each method, with its modes, in our DFT code (2 atoms): 210 s on 8 vCPUs (AMD EPYC 9755).", "the molecule O₂ in each method, in our DFT code (2 atoms): 43 s on one H200.", "rough r²SCAN relaxations of a search, in our DFT code (180 atoms): 80 s on 8 vCPUs (AMD EPYC).", "r²SCAN relaxation and single point, in our DFT code (180 atoms): 12 s on one H200.", "single points in HSE06, DD-PBE0, HISS, with the search for lower states, in our DFT code (180 atoms): 44 s on one H200.", "HSE06 relaxation and single point, in our DFT code (180 atoms): 26 s on one H200.", "single points in r²SCAN, HSE06, DD-PBE0, HISS, with the search for lower states, in our DFT code (180 atoms): 145 s on one H200.", "single points in HSE06, with the search for lower states, in our DFT code (180 atoms): 40 s on one H200."]}